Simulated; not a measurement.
{"formula": "Zn4Se3S", "space_group": "P-43m", "property": "point defect", "of": {"defect": "Se on S's site"}, "method": {"name": "r²SCAN supercell at one k-point, searched from several starting structures in PBEsol, corrected for its size, and set against HSE06's band edges, with the energies of the states that are stable or nearly so from a larger supercell of 96 atoms", "program": "VASP 6.6.1, with our DFT code for the band edges and the permittivity, and pydefect 0.10.1 for the correction", "known_error": "This sort of defect wasn't checked systematically, but donors' levels deeper than 0.1 eV were 0.4 eV from measured ones on average, and anion vacancies' 0.6 eV; formation energies were 0.5 eV off for Schottky and Frenkel pairs, nearly all in halides, and a like calculation of neutral oxygen vacancies was 0.8 eV off; those tests had no larger supercell."}, "notes": ["An electron that might trap itself beside it wasn't sought. Only the nearest neighbours are listed, so longer bonds may be left out. HSE06 often makes so wide a gap too narrow, by a few tenths of an eV or, in the widest, by over 2 eV, so levels may lie further from one edge or both than is given, and one just inside the true gap may be missed. The edges' error also passes into the formation energies of charged states, and of those with a shallow or localised carrier.", "The remaining notes are on the crystal's structure and ground state.", "The gap in r²SCAN is typically 20 to 30% too narrow, by our tests."], "caution": "Some of these results are doubtful; see the notes after them.", "structure": {"cell": {"a": 5.597}, "sites": [["Zn", "4e", 0.2436, 0.2436, 0.2436], ["Se", "3c", 0, 0.5, 0.5], ["S", "1a", 0, 0, 0]], "relaxed_in": "r²SCAN", "starting_structure": "an ordered model of a disordered alloy, made by putting other elements into a structure from the Materials Project or the Crystallography Open Database and relaxing it with the learned potential PET-OMat"}, "values": {"host_band_gap_eV": 2.58, "stable_charges": [0], "transition_levels": [], "formation_energy_with_fermi_level_at_valence_band_top_eV": {"0": -0.09}, "formation_energy_with_fermi_level_in_mid_gap_eV": -0.09, "growth_for_these_energies": {"favours_the_defect": "most", "chemical_potentials_from_elements_at_0_K_eV": {"Se": 0.0, "S": -0.26}, "in_equilibrium_with": ["the phases into which the crystal would decompose, in its place", "solid ZnSe from the Materials Project"]}}, "ground_state": {"method": "r²SCAN", "program": "our DFT code", "energy_above_hull_meV_per_atom": 7, "magnetic_order": "none"}, "notes_on_the_results": {"notes": ["Charges from +2 to −2 were calculated, in a supercell of 48 atoms whose images lie 9.7 Å apart. There, at one mean-value k-point, away from Γ, VASP relaxed 16 defect structures with PBEsol, and then, with r²SCAN, the best at each charge that the defect held. A relaxation stops, often at its first step in the second functional, once it is predicted to gain under 4 meV more in the first or 8 meV in the second, and that gain is counted. One that runs out of steps may have up to 50 meV left. The size correction (after Kumagai and Oba) uses a static permittivity of 9.3.", "Aligned by the mean electrostatic potential, HSE06's valence-band top lies 0.36 eV below r²SCAN's, and its conduction-band bottom 0.21 eV above r²SCAN's, whose gap is 2.01 eV with the supercell's settings. Unless it is said below, a deep level stays put while those edges move, so its depth changes by that edge's shift.", "With r²SCAN, VASP also relaxed the states that are stable or nearly so in a larger supercell, of 96 atoms whose images lie 13.7 Å apart, and corrected them likewise. That changed their energies by 0.00 eV at 0. The results include those changes, while the structures and any other state's energy are the first cell's. Counting from the valence-band top, the first cell alone gave no level in the gap.", "The defect is neutral at every Fermi level, with no level in the gap.", "At a charge of 0, it has 4 Zn at 2.45 Å, where S had 4 Zn at 2.36 Å.", "These energies put the crystal 7 meV per atom above its competing phases of other formulas, which is within the functional's error, so it is taken as level with them, which narrows the chemical potentials' range or fixes them.", "With the Fermi level at the valence-band top, the formation energy is 1.02 eV at a charge of +2 and 8.61 eV at −2. By these runs those charges are never stable, and in a larger cell the defect may not keep them.", "When neutral it costs about nothing, so it mixes freely with the host."]}, "run_times": {"this_property": ["Our DFT code, r²SCAN single point (8 atoms, 54 k-points): 5 s on 4 vCPUs (AMD EPYC).", "Our DFT code, HSE06 single point (8 atoms, 54 k-points): 9 s on 16 vCPUs (AMD EPYC).", "Our DFT code, r²SCAN single point with band energies (8 atoms, 108 k-points, bands at 4 k-points): 7 s on 4 vCPUs (AMD EPYC).", "Our DFT code, r²SCAN DFPT Γ-point phonons, permittivity and Born charges with their ground state (8 atoms, 5×5×5 k-mesh, 5×5×5 k-mesh for the density and further k-points of its own for the field's response): 20 s on 16 vCPUs (AMD EPYC).", "pydefect, finite-size charge corrections, 17 runs: 2 s each on 4 vCPUs (AMD EPYC), summing to 34 s.", "Its runs, timed or not, include those on the perfect crystal, and any on an element, but not those behind its hull of competing phases."]}}